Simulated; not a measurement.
{"material": "amorphous Ta₂O₅", "defect": "F in place of O", "method": "These results are calculated by density functional theory, in the hybrid HSE06 unless a key names another functional. The film is modelled by 6 periodic cells, with no surface, which were chosen from 8 for a low energy and a wide gap. First the learned potential PET-MAD-S 1.6 quenched them from the melt at about 70 K/ps, with springs to keep hot anions from pairing. r²SCAN then aged each by keeping whichever of over 100 local disturbances lowered it, and r²SCAN+rVV10 relaxed it to zero stress. Plain r²SCAN then relaxed its atoms once more. Each site is a random O atom of a cell. The film only relaxes about the defect, and isn't melted or annealed with it, so an impurity that was there during growth may be bonded otherwise. Our plane-wave PAW DFT code relaxed each charge at fixed volume and spin, first in r²SCAN (500 eV) from distorted starts and from the neighbouring charges' structures, and then in HSE06 (450 eV) from the best of those, at Γ. Spin–orbit coupling and zero-point motion are left out. Charged cells have Kumagai and Oba's correction, and vertical levels that of Gake et al., both in our own code, with the film's dielectric constants from perturbation theory in r²SCAN, at Γ in one to three of its cells.", "known_error": "In our tests, mostly on vacancies, H and main-group guests in oxides and nitrides, a site's thermodynamic level in HSE06 moved by 0.05 eV in VASP at the same structures (root mean square), by 0.2 in a cell four times as large, and by 0.2 with 60% more starts, which moved a mean of six sites by 0.1. Most hardly moved, and a few by 1 eV or more. Those starts moved HSE06's vertical levels by 0.4 eV, and formation energies in both HSE06 and r²SCAN by 0.2, apart from two sites in Si₃N₄. Where we compared them, HSE06's gaps of such cells lay from about 1.5 eV under measured ones (SiO₂ and AlN) to about 1 over (Nb₂O₅), so whether a level near an edge is in a real film's gap isn't settled.", "check_against_measurements": "In HSE06, eleven vertical levels in amorphous oxides were 0.9 eV from measured absorption, photoemission and detrapping energies (root mean square), which misses our bar of 0.6, though an absorption also has the attraction that these leave out. The error in a change was 1.2 eV, against 2.1 for predicting none. HSE06's thermodynamic levels in two silicate glasses failed against redox potentials in melts: under 80% of pairs were in order, and changes were worse than predicting none. A melt compensates each charge and these cells don't, and the errors follow the defect's charge, by about 1 eV for each unit.", "definitions": "A level is the Fermi level at which two relaxed charges are equal in energy, whatever barrier lies between them. A vertical level keeps the atoms of its first charge, and has no attraction between electron and hole. Each method's edges are its own highest filled and lowest empty levels of the same cell with nothing added. They can be tail states, and they and the film's own traps can lie on the miscoordinated atoms that a fast quench leaves. U is the level at which a charge gains an electron less that at which it loses one. It is given only at sites where every carrier is on or beside the defect, so its mean needn't be the difference of the mean levels. A carrier counts as spread if under about half of it lies in a sphere of 15 atoms' volume. So small a cell can't hold a shallow, hydrogen-like state. A state with no unpaired electron is spin-restricted. Each method has its own state of each charge, which is the lowest that it found, except that one with a spread carrier has to be 0.7 eV lower to count, and one with a carrier trapped elsewhere 0.5 eV. Charges that weren't tried can be lower, as the film itself can trap further carriers. A bond is any contact within 0.45 Å of the covalent radii's sum that no third atom bridges at over 80°. Formation energies have the Fermi level at the method's own valence edge, and exchange atoms with F₂ molecules and O₂ molecules. They leave out what the glass itself gained, where undoing the defect shows a gain. An atom's spin or share is that in its Voronoi cell.", "charges_tried": ["+1", "0", "−1"], "site": "3 of 6", "place_angstrom": [6.9, 8.16, 10.64], "bonds_of_the_O_that_was_there_in_r2scan": "Ta at 1.83, Ta at 2.03 Å", "the_host_cells_atoms_by_number_of_bonds_in_r2scan": {"O": {"2": 53, "3": 22}, "Ta": {"5": 11, "6": 16, "7": 3}}, "structure_before_relaxing_made_from_the_r2scan_host": {"lattice_angstrom": [[11.624, -0.407, 0.183], [-0.397, 11.579, -0.076], [0.184, -0.077, 10.814]], "positions_angstrom": {"O1": [2.91, 5.74, 5.23], "O2": [9.47, 3.87, 9.41], "O3": [9.46, 6.57, 5.04], "O4": [4.05, 11.35, 11.11], "O5": [1.87, 8.79, 4.01], "O6": [4.8, 4.68, 3.79], "O7": [8.58, 9.22, 6.25], "O8": [9.9, 10.97, 2.96], "O9": [0.18, 5.49, 5.6], "O10": [2.19, 9.93, 1.69], "O11": [-0.23, 8.32, 6.18], "O12": [9.39, 3.57, 1.46], "O13": [-0.16, 4.14, 3.32], "O14": [2.23, 11.22, 5.72], "O15": [3.24, 1.93, 1.43], "O16": [4.48, 6.99, 6.96], "O17": [4.44, 8.81, 9.88], "O18": [5.48, 8.97, 5.09], "O19": [1.56, 3.87, 1.14], "O20": [4.92, 6.21, 9.63], "O21": [5.24, 0.93, 8.6], "O22": [9.74, 9.31, 0.92], "O23": [8.48, 1.84, 3.33], "O24": [10.16, 2.31, 7.24], "O25": [7.59, 8.34, 3.46], "O26": [4.18, 1.59, 3.75], "O27": [10.09, -0.37, 7.92], "O28": [4.41, 3.44, 9.27], "O29": [1.49, 6.33, 2.96], "O30": [11.2, 1.51, 1.53], "O31": [-0.09, 6.08, 8.19], "O32": [5.13, 4.33, 6.66], "O33": [-0.27, 8.4, 2.58], "O34": [5.94, 2.55, 2.35], "O35": [7.23, 10.84, 2.43], "O36": [6.73, 3.68, 8.77], "O37": [1.76, 13.21, -1.05], "O38": [2.32, 7.27, 9.05], "O39": [6.88, 7.98, 7.79], "O40": [7.65, 4.67, 3.51], "O41": [7.25, 4.02, 0.59], "O42": [9.58, 0.05, 10.85], "O43": [4.47, 10.83, 3.06], "O44": [11.07, 4.9, 0.4], "O45": [9.02, 6.4, 2.07], "O46": [0.69, 7.58, 11.17], "O47": [9.08, 4.74, 6.98], "O48": [2.39, 8.75, 6.8], "O49": [6.99, 10.84, 4.9], "O50": [8.37, 1.56, 9.04], "O51": [4.29, 4.05, 0.85], "O52": [3.9, 2.04, 6.41], "O53": [9.53, 7.35, 7.84], "O54": [-0.35, 10.74, 5.89], "O55": [5.95, 5.96, 11.87], "O56": [0.88, 0.93, 7.91], "O57": [3.18, -1.08, 8.9], "O58": [7.08, 11.04, 7.51], "O59": [3.07, 7.34, 1.13], "O60": [5.25, 8.53, 2.11], "O61": [0.72, -0.31, 0.19], "O62": [7.61, 5.75, 9.79], "O63": [0.04, 9.92, 8.49], "O64": [0.96, 2.04, 5.49], "O65": [4.92, 9.73, 7.63], "O66": [6.52, 6.42, 5.03], "O67": [2.02, 0.41, 3.39], "O68": [6.92, -0.78, 10.13], "O69": [1.96, 4.55, 9.61], "O70": [7.03, 2.34, 6.74], "O71": [9.84, 0.5, 5.37], "O72": [8.9, 9.35, 9.11], "O73": [9.72, 6.78, 10.38], "O74": [2.49, 3.43, 3.85], "Ta75": [10.29, 7.63, 1.27], "Ta76": [10.3, 11.22, 1.13], "Ta77": [0.98, 6.12, 9.67], "Ta78": [8.75, 0.09, 3.91], "Ta79": [5.81, 4.73, 10.26], "Ta80": [4.82, 5.68, 5.52], "Ta81": [10.14, 9.24, 7.38], "Ta82": [10.43, 6.03, 6.7], "Ta83": [1.26, 9.54, 5.57], "Ta84": [11.37, 3.35, 1.74], "Ta85": [1.44, 5.05, 4.26], "Ta86": [9.15, 4.9, 10.83], "Ta87": [5.32, 2.56, 7.62], "Ta88": [5.12, -0.74, 9.55], "Ta89": [1.64, 8.18, 2.1], "Ta90": [2.95, 3.08, 10.59], "Ta91": [7.98, 7.63, 9.27], "Ta92": [4.91, 7.6, 0.51], "Ta93": [6.03, 9.7, 3.36], "Ta94": [8.53, -0.27, 9.2], "Ta95": [7.65, 3.27, 2.39], "Ta96": [1.54, -0.26, 9.19], "Ta97": [6.67, 9.5, 6.53], "Ta98": [4.18, 3.25, 2.73], "Ta99": [2.67, 1.37, 5.02], "Ta100": [3.47, 0.06, 2.2], "Ta101": [11.16, 0.83, 6.7], "Ta102": [8.04, 6.6, 3.88], "Ta103": [8.47, 3.08, 7.84], "Ta104": [3.69, 8.22, 8.07], "F105": [6.9, 8.16, 10.64]}}, "gap_in_hse06_ev": 4.79, "gap_in_r2scan_ev": 3.71, "levels": [{"charges": "+1/0", "above_valence_edge_in_hse06_ev": 4.66, "below_conduction_edge_in_hse06_ev": 0.13, "above_valence_edge_in_r2scan_ev": 3.63, "notes_on_hse06": ["Here the spin changes on the atoms beside the F, and hardly on the F itself."]}, {"charges": "0/−1", "above_valence_edge_in_hse06_ev": 4.6, "below_conduction_edge_in_hse06_ev": 0.2, "above_valence_edge_in_r2scan_ev": 3.81, "notes_on_hse06": ["Here a carrier lies mainly on the film's atoms beyond the defect's first neighbours at charge −1, in a trap that the film has anyway or that the defect made."]}, {"charges": "+1/−1", "above_valence_edge_in_hse06_ev": 4.63, "below_conduction_edge_in_hse06_ev": 0.16, "above_valence_edge_in_r2scan_ev": 3.72, "notes_on_hse06": ["Here a carrier lies mainly on the film's atoms beyond the defect's first neighbours at charge −1, in a trap that the film has anyway or that the defect made."]}], "vertical_levels": [{"from_charge": "0", "to_charge": "+1", "above_valence_edge_in_hse06_ev": 3.65, "below_conduction_edge_in_hse06_ev": 1.15}], "states_in_hse06": [{"charge": "+1", "unpaired_electrons": 0, "lowest_of_the_charges_tried_at_fermi_levels": "below 4.63 eV", "formation_energy_in_hse06_ev": -4.21, "formation_energy_in_r2scan_ev": -3.43, "correction_included_in_hse06_ev": 0.06, "bonds_of_the_added_F": "Ta at 1.98, Ta at 2.25 Å", "unpaired_electrons_tried_in_either_method": [0], "starts": {"HSE06": 1, "r²SCAN": 6}, "largest_force_ev_per_angstrom": 0.04, "relaxed_positions_of_atoms_that_moved_over_0.15_angstrom": {"O60": [5.32, 8.63, 1.96], "Ta91": [8.07, 7.57, 9.11]}}, {"charge": "0", "unpaired_electrons": 1, "carriers": "on or beside the defect", "formation_energy_in_hse06_ev": 0.45, "formation_energy_in_r2scan_ev": 0.2, "bonds_of_the_added_F": "Ta at 2.03, Ta at 2.15 Å", "atoms_with_most_spin": [{"atom": "Ta91", "spin": 0.63, "from_the_added_atom_angstrom": 2.0, "bonds": "O at 1.85, O at 2.01, O at 2.03, O at 2.03, F at 2.03, O at 2.24 Å"}], "other_minima": [{"uncorrected_energy_over_this_in_hse06_ev": -0.18, "unpaired_electrons": 1, "carriers": "some trapped elsewhere in the film"}], "unpaired_electrons_tried_in_either_method": [1], "starts": {"HSE06": 3, "r²SCAN": 8}, "largest_force_ev_per_angstrom": 0.038, "relaxed_positions_of_atoms_that_moved_over_0.15_angstrom": {"O60": [5.27, 8.62, 1.98], "Ta91": [8.05, 7.56, 9.1]}}, {"charge": "−1", "unpaired_electrons": 2, "carriers": "some trapped elsewhere in the film", "lowest_of_the_charges_tried_at_fermi_levels": "above 4.63 eV", "formation_energy_in_hse06_ev": 5.05, "formation_energy_in_r2scan_ev": 4.01, "correction_included_in_hse06_ev": 0.09, "bonds_of_the_added_F": "Ta at 1.98, Ta at 2.25 Å", "atoms_with_most_spin": [{"atom": "Ta82", "spin": 0.43, "from_the_added_atom_angstrom": 5.7, "bonds": "O at 1.89, O at 1.96, O at 2.03, O at 2.04, O at 2.04, O at 2.11 Å"}, {"atom": "Ta87", "spin": 0.39, "from_the_added_atom_angstrom": 6.6, "bonds": "O at 1.92, O at 1.97, O at 1.98, O at 2.00, O at 2.12, O at 2.18 Å"}, {"atom": "Ta77", "spin": 0.13, "from_the_added_atom_angstrom": 6.2, "bonds": "O at 1.81, O at 1.85, O at 1.89, O at 2.12, O at 2.13 Å"}, {"atom": "Ta80", "spin": 0.1, "from_the_added_atom_angstrom": 6.1, "bonds": "O at 1.78, O at 1.92, O at 1.93, O at 1.98, O at 2.01 Å"}], "other_minima": [{"uncorrected_energy_over_this_in_hse06_ev": 0.22, "unpaired_electrons": 0}], "unpaired_electrons_tried_in_either_method": [0, 2], "starts": {"HSE06": 2, "r²SCAN": 13}, "largest_force_ev_per_angstrom": 0.045, "relaxed_positions_of_atoms_that_moved_over_0.15_angstrom": {"O60": [5.32, 8.63, 1.96], "Ta91": [8.09, 7.57, 9.11]}}]}